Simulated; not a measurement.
{"formula": "Ba6N3Br2Cl", "space_group": "C2/m", "property": "refractive index and optical absorption", "method": {"name": "r²SCAN+rVV10 by independent particles, moved to HSE06's gap, without excitons, local fields, phonons or spin–orbit coupling", "program": "dft", "known_error": "In our tests on 54 crystals with direct gaps over 1.2 eV, it missed the refractive index measured below the gap by 3% on average, while Abbe numbers were about a quarter too high, and absorption near the edge was often only half the measured."}, "notes": ["The onsets share the error of HSE06's gap. In our tests on 150 semiconductors to which it gave 1 to 4 eV, HSE06 missed the measured gap by 0.3 eV on average, and was up to about 1 eV too narrow in ionic ones.", "Coordinates of k are in the reciprocal axes of the conventional cell.", "The remaining notes are on the crystal's structure and ground state.", "The gap in r²SCAN+rVV10 is typically 20 to 30% too narrow, by our tests."], "caution": "Some of these results are doubtful; see the notes after them.", "values": {"refractive_index_at_long_wavelengths": 2.19, "electronic_permittivity": 4.81, "refractive_index_at_589_nm": 2.37, "birefringence_at_long_wavelengths": 0.015, "birefringence_at_589_nm": 0.004, "abbe_number": null, "onset_of_direct_absorption_at_1_per_μm_eV": 2.38, "onset_above_band_gap_eV": 0.48, "onset_of_direct_absorption_at_10_per_μm_eV": 2.97, "direct_absorption_at_589_nm_per_μm": 0.19, "efficiency_of_an_ideal_solar_cell_0.5_μm_thick_by_direct_absorption_percent": 13.3}, "structure": {"cell": {"a": 19.56, "b": 4.099, "c": 9.105, "beta": 111.48}, "sites": [["Ba", "4i", 0.1515, 0, 0.1199], ["Ba", "4i", 0.1797, 0, 0.5484], ["Ba", "4i", 0.4866, 0, 0.7806], ["N", "2a", 0, 0, 0], ["N", "4i", 0.3346, 0, 0.6645], ["Br", "4i", 0.333, 0, 0.1654], ["Cl", "2c", 0, 0, 0.5]], "relaxed_in": "r²SCAN+rVV10", "starting_structure": "a calculated one from the Alexandria database"}, "ground_state": {"method": "r²SCAN+rVV10", "program": "dft", "energy_above_hull_meV_per_atom": 3, "magnetic_order": "none"}, "notes_on_the_results": {"notes": ["Every transition is moved up by 0.70 eV, which makes the least direct gap 1.91 eV, as in HSE06. That is also its band gap, to within 0.02 eV.", "The transition across r²SCAN+rVV10's least direct gap, at the zone-boundary point k = (1, 0, 0), is weak: its Kane energy 2|p|²/m is 0.01 eV, as a mean over polarisations. The first transition at that point whose mean Kane energy is 1 eV or more lies 2.10 eV higher.", "Direct absorption that is under 1 per μm, but can still matter in a thick piece, begins at the least direct gap of 1.91 eV.", "Some polarisation reaches 1 per μm at 2.31 eV, and at 2.60 eV all of them do, a spread of 0.29 eV. The first polarisation lies along b and the last at 24° from c, 90° apart.", "Up to 9 eV, the mean ε₂, smoothed by 0.1 eV, has peaks of 2.8 at 3.5 eV, 5.6 at 5.0 eV, 3.9 at 6.0 eV and 4.7 at 7.3 eV.", "Light of 589 nm lies above the direct gap, so the index there is the real part of a complex one, which we haven't tested and which can change fast with the wavelength. The mean index rises by 0.1956 from 656 to 486 nm, for an Abbe number of 7.0, which doesn't count, since the crystal absorbs at or near those wavelengths.", "Sunlight (AM1.5G) offers 16.9 mA/cm² above the band gap of 1.90 eV, of which a film 500 nm thick on a mirror, with no reflection at its front, absorbs 9.1. With only the radiative loss of a perfect absorber with that gap, a film's efficiency would be 13.3%."]}, "run_times": {"this_property": ["HSE06 single point with band energies (12 atoms, 60 k-points, bands at 4 k-points): 33 s on 16 vCPUs (Intel Xeon).", "r²SCAN+rVV10 single point with independent-particle optics (12 atoms, 60 k-points, 139 bands, k·p interpolation between the k-points): 2.2 min on 4 vCPUs (Intel Xeon).", "r²SCAN+rVV10 single point with independent-particle optics (12 atoms, 60 k-points, 1 k-point for the optics, 49 empty bands): 47 s on 4 vCPUs (Intel Xeon).", "Together these used 21 vCPU-minutes."]}}